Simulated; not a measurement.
{"formula": "HfV2", "space_group": "I4_122", "property": "relaxed structure and ground state", "method": {"name": "r²SCAN", "program": "ABINIT 10.8.3", "in_general": "The crystal is relaxed with density functional theory in ABINIT, a plane-wave PAW code, using r²SCAN, a meta-GGA functional, with spin. DFT starts from a learned potential's guess (PET-MAD or PET-OMat) where that lies near the starting structure, and from the starting structure too where the guess goes far. A few collinear magnetic orders are tried wherever a moment survives, and the relaxation keeps the starting symmetry unless such an order lowers it. All this is at 0 K, for perfectly ordered crystals, without zero-point energy, spin–orbit coupling, a Hubbard U or long-range dispersion forces. ABINIT's PAW files are the JTH set, which was made with PBE.", "caveats": ["In our tests r²SCAN made most magnetic metals' net moments too large, a few by over half. A weak moment can be several times too large, and even a large one may not be real."]}, "notes": ["In our tests r²SCAN made most magnetic metals' net moments too large, a few by over half. A weak moment can be several times too large, and even a large one may not be real."], "structure": {"cell": {"a": 5.407, "c": 6.903}, "sites": [["Hf", "4a", 0, 0, 0], ["V", "8f", 0.508, 0.25, 0.125]], "relaxed_in": "r²SCAN", "starting_structure": "a measured one from the Crystallography Open Database", "before_relaxation": {"space_group": "Fd-3m", "origin_choice": 2, "cell": {"a": 7.387}, "sites": [["Hf", "8a", 0.125, 0.125, 0.125], ["V", "16d", 0.5, 0.5, 0.5]]}}, "values": {"volume_Å3_per_atom": 16.82, "density_g_per_cm3": 9.23, "formation_energy_eV_per_atom": 0.025, "band_gap_eV": 0.0, "magnetic_order": "antiferromagnetic", "net_spin_moment_μB_per_formula_unit": 0.0, "largest_atomic_spin_moment_μB": 1.08}, "measured": ["Measured at an unlisted temperature, in space group Fd-3m: a = 7.387 Å (Rapp and Benediktsson, Physics Letters A 74, 449, 1979; COD 1538991). The relaxed volume is 0.1% larger. The relaxed crystal is less symmetric than the measured one: its cell's shape differs by strains of up to 6.8%, and its atoms are displaced by up to 0.04 Å."], "notes_on_the_results": {"notes": ["Relaxed HfV₂: space group I4_122, which is within 0.1 Å of space group I4_1/amd, 6 atoms in the primitive cell, 16.82 Å³ per atom, 9.23 g/cm³", "The crystal began in space group Fd-3m with 6 atoms in the primitive cell, and lost some of that symmetry.", "Neighbours: Hf has 12 V (4 at 2.92, 4 at 3.11 and 4 at 3.18 Å) and 4 Hf at 3.21 Å. V has 6 V (2 at 2.53, 2 at 2.62 and 2 at 2.70 Å) and 6 Hf (2 at 2.92, 2 at 3.11 and 2 at 3.18 Å) [icosahedron].", "Formation energy: 0.025 eV per atom, from hcp Hf (space group P6_3/mmc) and bcc V (space group Im-3m).", "Magnetism: antiferromagnetic, with no net moment. Spins are parallel out to 2.53 Å, and opposed in all of the V–V pairs at 2.62 Å and in all at 2.70 Å. The moments within atomic spheres, whose radii are about 0.4 of each atom's shortest bond and so grow with it, are V ±1.08 μB.", "This is the lowest state found from eight collinear starts. On the structure relaxed from parallel spins, rougher runs with fewer k-points give the states these energies in meV per V, by the share of V–V pairs that are opposed: half at 2.61 Å and half at 4.52 Å, −7.1; 2/3 at 2.61 Å and 2/3 at 4.52 Å, −5.6; 1/4 at 2.61 Å and half at 4.52 Å, −0.3; parallel (0.8 μB on V), 0; this order (2/3 at 2.61 Å and 1/3 at 4.52 Å), +17.5. With each relaxed and with the full k-points, this state lies 22 meV per V below parallel spins. The order that is lowest in the list ends 15.3 meV per V above this one. The list leaves out further states, from +7.8 up.", "This order ends lower than in the list, after a relaxation that strains the crystal by up to 6.7% and shifts atoms by up to 0.04 Å.", "Band gap (r²SCAN): none, so it is a metal. The density of states at the Fermi level, averaged over about 0.1 eV, is 1.24 per eV per atom."]}, "run_times": {"this_calculation": ["ABINIT, r²SCAN single point, 19 runs: from 50 s (6 atoms, 6×6×6 k-mesh, light settings) to 3.5 h (12 atoms, 256 k-points, spin-polarised) on 16 vCPUs, summing to 6.8 h.", "The learned potential PET-OMat, finite-difference Hessian to precondition DFT's relaxation, 7 runs: from 9 s (6 atoms) to 13 s (12 atoms) on 4 vCPUs, summing to 79 s.", "ABINIT, r²SCAN relaxation, 5 runs (spin-polarised): from 12 min (12 atoms, 96 k-points, 2 steps) to 3.2 h (12 atoms, 108 k-points, 6 steps) on 16 vCPUs (AMD EPYC), summing to 5.5 h.", "ABINIT, r²SCAN relaxation, with its SCF unconverged, 2 runs (6 atoms, 6×6×6 k-mesh, spin-polarised): 65 to 75 min each on 16 vCPUs (AMD EPYC).", "ABINIT, check of an input that wasn't run, unfinished: 1 s on 16 vCPUs (AMD EPYC).", "ABINIT, r²SCAN relaxation, unfinished (12 atoms, 108 k-points, spin-polarised): 8.0 h on 16 vCPUs (AMD EPYC).", "ABINIT, r²SCAN single point with band energies (12 atoms, 216 k-points, bands at 78 k-points, spin-polarised): 15 min on 16 vCPUs (Intel Xeon).", "Together these used 366 vCPU-hours."]}}